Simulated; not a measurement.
{"formula": "Sr2Pd6BiP", "space_group": "Pmmn", "property": "orbital make-up of the electronic states", "method": {"name": "r²SCAN, with Löwdin's projections of the states", "program": "our DFT code", "known_error": "In our tests on 61 crystals, our DFT code and VASP agreed within 0.05 eV on a centre and 1 point on a share nine times in ten, but another choice of orbitals often changes a share by 10 to 60% of itself, and typically moves a centre by 0.1 eV, or by 0.3 for an early metal's d and 0.7 for a metal's p."}, "notes": ["Our DFT code projects the states on free atoms' orbitals, made orthogonal by Löwdin's method, and our own script averages over energy, so counts and shares are approximate.", "A shell's centre is the mean energy of the middle 80% of its filled states, over all its element's atoms, and its marks are the means around their 10% and 90% points. Its count includes its share of the bonds, so a formally empty shell has one too.", "Energies are from the Fermi level, and states are counted down to −12 eV, or −17 for Bi 6s, Bi 6p and P 3p. A shell may have gaps between its marks, so its centre is a mean and needn't be a level. Weight in a distant band can pull a mark far out, and the centre too.", "Densities of states are of both spins, and are converged to about 5%, except beside narrow peaks and in dips. Those at the Fermi level are averaged over about 0.1 eV, so beside a steep edge they take in its tail.", "The rest of the states lies in shells that aren't named, such as most elements' outer s, or in no orbital, as between the atoms. Most metals' empty p shells aren't projected on, so their neighbours' counts and shares take in part of that weight.", "The empty d shell of Sr is projected on for the shares, and not for the counts.", "The d shell of Sr is wide enough to take in part of the neighbours' states, so its weight at the Fermi level can be too high.", "These states are calculated without spin–orbit coupling, which would split Bi 6p."], "structure": {"origin_choice": 2, "cell": {"a": 5.73, "b": 8.931, "c": 8.349}, "sites": [["Sr", "4e", 0.25, 0.5093, 0.229], ["Pd", "4e", 0.25, 0.5061, 0.608], ["Pd", "4f", 0.0046, 0.25, 0.5003], ["Pd", "4f", 0.5138, 0.25, 0.0555], ["Bi", "2a", 0.25, 0.25, 0.7905], ["P", "2b", 0.25, 0.75, 0.7187]], "relaxed_in": "r²SCAN", "starting_structure": "a calculated one from the Alexandria database"}, "values": {"filled_shells": {"Pd 4d": {"electrons_per_atom": 9.4, "centre_eV": -2.86, "lower_mark_eV": -4.5, "upper_mark_eV": -1.5}, "Bi 6s": {"electrons_per_atom": 1.7, "centre_eV": -11.6, "lower_mark_eV": -11.9, "upper_mark_eV": -7.9}, "Bi 6p": {"electrons_per_atom": 3.8, "centre_eV": -3.07, "lower_mark_eV": -5.1, "upper_mark_eV": -0.5}, "P 3p": {"electrons_per_atom": 3.7, "centre_eV": -4.52, "lower_mark_eV": -6.3, "upper_mark_eV": -0.7}}, "states_at_the_fermi_level_per_eV_per_atom": 0.27, "mean_states_per_eV_per_atom_in_ranges_from_the_fermi_level": {"−1.5 to 0 eV": 0.49, "−0.3 to 0 eV": 0.36, "0 to 0.3 eV": 0.26, "0 to 1.5 eV": 0.32}, "shares_at_the_fermi_level_percent": {"Pd 4d": 44, "P 3p": 13, "Bi 6p": 12, "Sr 4d": 11, "the rest": 19}, "states_at_the_fermi_level_per_eV_per_atom_of_its_element": {"Sr 4d": 0.15, "Pd 4d": 0.2, "Bi 6s": 0.012, "Bi 6p": 0.32, "P 3p": 0.34}}, "ground_state": {"method": "r²SCAN", "program": "our DFT code", "energy_above_hull_meV_per_atom": 37, "magnetic_order": "none"}, "notes_on_the_results": {"notes": ["Within 1.5 eV of the Fermi level the density of states, per eV and atom and averaged over about 0.1 eV, is highest (0.93) at the lower end of that range. Within 1.5 eV of the Fermi level it is lowest (0.24) at +0.75 eV."]}, "run_times": {"this_property": ["Our DFT code, r²SCAN single point with density of states, 2 runs (20 atoms, 120 k-points, 768-point k-mesh for the density of states): 2.3 to 2.9 min each on 16 vCPUs (Intel Xeon).", "Of these, the runs added for the analysis of the shells (methods run: r²SCAN) used 37 vCPU-minutes.", "Of these, the runs added for the analysis of the Fermi level (methods run: r²SCAN) used 46 vCPU-minutes.", "A calculation may also rest on runs that weren't added for it."]}}